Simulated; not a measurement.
{"film": "amorphous In–Ga–Zn oxide (In:Ga:Zn = 4:1:1)", "defect": "one added H", "method": "Plane-wave PAW DFT in VASP 6.6.1, with the potentials In_d, Ga_d_GW, Zn, O and H, at 450 eV, in a periodic amorphous cell of about 72 metal atoms, made self-consistent at the one k-point (¼, ¼, ¼). Each run begins with a rough one in PBEsol, which in a charged cell gives a BRMIX warning, as it starts from neutral atoms. Every run is a single point at a structure that r²SCAN relaxed in our DFT code, in a cell that a learned potential had quenched. A defect's structure is a minimum from a search about one site. It needn't be the lowest there, nor its charge the stable one. The cell has one defect for about 100 O, and a uniform background cancels any charge. Its O are matched to the perfect film's by the least movement, which also names any vacant site, and a distance from the defect is from the nearest of that site and its H. r²SCAN and LAK are meta-GGAs, and HSE06 is a screened hybrid. A shift is a core electron's binding energy, as XPS sees it, less its element's mean in the perfect cell. An initial-state shift has no hole, and is that of the depth of r²SCAN's 1s level, for the metals too. A shift with the hole comes from the cost in total energy of taking an electron from one atom's O 1s, In 3d, Ga 2p or Zn 2p shell and out of the cell, while the valence electrons relax, without spin, and the atoms and the other core electrons are held. That cost less the 1s level's depth is set against its mean over eight O, or two atoms of that metal, drawn at random from the perfect cell, and the difference is added to the initial-state shift. A defect's cell is aligned with the perfect one on the levels of the half of the atoms that lie furthest from the defect. The atoms described are any hydroxyl's O, the nearest metal to any H on metal and, where electrons are trapped, the nearby metal or pair of metals whose spheres gain most s electrons in r²SCAN. Beside an H, those must also match the metals that hold the electrons in our DFT code. If that leaves no O or no metal, the most changed one is added, which is that within 4 Å whose 1s level the defect moves most, up or down. In, Ga and Zn count as bonded to O within 2.65, 2.35 and 2.5 Å, and to H within 2.45, 2.2 and 2.25, and H to O within 1.3.", "film's_making": "The film is modelled by 7 cubic, periodic and stoichiometric cells of 174 atoms, with no surface and no hydrogen of their own. A learned potential cooled each from a melt, at 10 K/ps from 1,900 to 700 K, at no pressure. 1 more of this film's cells was dropped for beginning to crystallise. r²SCAN relaxed the cells to zero pressure, though a cube keeps a shear stress of about 1 GPa, and aged them: it put a vacancy (neutral, and +2) or a proton at each O, or a hydride beside each metal atom, relaxed, undid that and relaxed again, and kept any form that was over 0.04 eV lower with no O–O or metal–metal bond. A wider search can still find lower ones. A sputtered or ALD film isn't made so, and its structure may differ.", "known_errors": "An initial-state shift can have the wrong sign beside a defect: in our first 450 or so defects, r²SCAN's hole added 0.4 to 1.0 eV at a hydroxyl, and took 0.3 to 1.0 eV from a metal with trapped electrons, 0.2 ± 0.1 from a hydride's metal and 0.1 ± 0.2 from an O beside a vacancy. Beside a charged defect that was alone, with no free carriers, the shifts would be roughly 0.2 eV higher for each positive charge and lower for each negative one, which can be 100% of them, and that isn't added. The few drawn atoms leave the zero of the shifts with a hole unsure by about 0.04 eV, or 8% of a shift of 0.5 eV. In five defects' cells, a cutoff of 600 eV or four k-points moved r²SCAN's shifts by at most 0.01 eV, or 2% of their mean size. Between gases, such shifts were within about 5% of those of PySCF with all electrons, though each metal had only two or three gases. No larger cell was tried, and no second code has repeated a film.", "lab_check": "Against hydroxyls' measured O 1s shifts in eight crystalline hydroxides and oxyhydroxides, r²SCAN's were 14% (0.16 eV) off on average, mostly too small, which passes our bar of 25%. LAK's and HSE06's were 12% off. In amorphous InGaZnO₄, ZnGa₂O₄ and ZnAl₂O₄, seven separations of O 1s from a metal's line, less the same in that metal's own oxide, were 92% (0.23 eV) off in r²SCAN, which misses that bar, though the sources themselves scatter by 0.1 to 0.3 eV. The shifts of metal–metal bonds in GaSe and InSe had the right sign and were 33% too small, but are too few for a test. No shift at a vacancy or a hydride was checked.", "series": "XPS shifts: added H atoms in amorphous In–Ga–Zn oxide (In:Ga:Zn = 4:1:1)", "cell": {"name": "cell 3, site 163, from a search of the whole cell", "atoms_with_no_defect": "In48 Ga12 Zn12 O102", "side_Å": 13.18, "film's_density_g/cm³": 6.37}, "charge": "−1", "hydrogen_is": "a hydroxyl", "atoms_within_4_Å_of_the_defect_or_described_below,_by_their_numbers_in_this_cell,_xyz_in_Å": "H 174: 0.00 0.00 0.00; O 158: -0.44 0.85 -0.21; O 145: 1.09 -1.27 -0.69; In 4: 1.73 0.50 -1.83; O 113: -0.08 0.24 2.56; In 24: -0.74 2.04 1.54; In 22: -1.83 0.61 -1.92; O 127: 0.08 -0.24 -2.96; In 40: 1.43 -2.41 0.99; In 28: -0.15 -2.26 -2.08; O 94: -2.10 -1.48 -1.87; O 163: 2.64 -0.88 1.75; Ga 55: -0.92 -1.33 2.88; O 76: 1.29 2.41 1.92; O 119: 3.14 1.34 -0.47; O 134: -0.49 -2.88 1.87; In 41: 1.95 0.64 3.06; O 129: -2.68 -1.20 2.36; O 111: -3.68 1.18 -0.35; O 98: 1.47 2.34 -2.77; O 124: -1.48 3.67 0.18; In 19: -1.27 3.28 -1.96", "about_this_form": ["Unlike most, this form came from a search of the whole cell, and its H lies within 3.5 Å of the site.", "In r²SCAN this form's highest filled level lies over the conduction edge or within 0.3 eV of it, so in a larger cell the band may take its electrons.", "Its H is bonded as at charge +1, and metals nearby trap the two further electrons. Except in Ga-rich films with no In, such forms nearly always lie over their site's form at +1 in HSE06, even with the Fermi level at the conduction edge."], "atoms": [{"line": "O 1s of atom 158", "is": "a hydroxyl's O", "neighbours_(and_how_many_O_each_metal_has)": "In at 2.14 Å (6 O), In at 2.21 Å (5 O); H at 0.985 Å", "from_the_defect_Å": 0.99, "in_the_perfect_film": "In at 2.16 Å (6 O), In at 2.17 Å (6 O), In at 2.25 Å (5 O), In at 2.45 Å (6 O)", "moved_from_there_Å": 0.82, "initial-state_shift_in_r²SCAN_eV": 0.37, "of_which_the_change_from_the_perfect_film_eV": 0.29, "shift_with_the_hole_eV": {"r²SCAN": 0.86, "LAK": 0.98, "HSE06": 0.81}}, {"line": "In 3d of atom 19", "is": "a metal with a share of the trapped electrons", "neighbours": "O at 2.01, 2.16 and 2.19 Å; nearest metal In at 2.74 Å", "from_the_defect_Å": 4.03, "in_the_perfect_film": "O at 2.00, 2.14, 2.14, 2.16 and 2.25 Å; nearest metal In at 3.01 Å", "moved_from_there_Å": 0.11, "s_electrons_gained_in_r²SCAN": 0.18, "initial-state_shift_in_r²SCAN_eV": 0.01, "of_which_the_change_from_the_perfect_film_eV": 0.14, "shift_with_the_hole_eV": {"r²SCAN": -0.68, "LAK": -0.73, "HSE06": -0.71}}, {"line": "In 3d of atom 22", "is": "a metal with a share of the trapped electrons", "neighbours": "O at 2.10, 2.19, 2.21, 2.34 and 2.50 Å; nearest metal In at 2.74 Å", "from_the_defect_Å": 2.72, "in_the_perfect_film": "O at 2.06, 2.07, 2.17, 2.28, 2.32 and 2.43 Å; nearest metal In at 3.01 Å", "moved_from_there_Å": 0.39, "s_electrons_gained_in_r²SCAN": 0.08, "initial-state_shift_in_r²SCAN_eV": 0.18, "of_which_the_change_from_the_perfect_film_eV": -0.01, "shift_with_the_hole_eV": {"r²SCAN": -0.4, "LAK": -0.42, "HSE06": -0.45}}], "other_atoms_within_4_Å": {"columns": "the atom (and its neighbours), its distance from the defect in Å, its initial-state shift in r²SCAN, and the change in that from the perfect film, in eV", "rows": ["O 145 (In3) 1.81 -0.52 0.11", "In 4 (5 O, was 6 O) 2.57 -0.44 -0.18", "O 113 (In2Ga) 2.57 -0.27 -0.09", "In 24 (6 O) 2.66 0.00 -0.14", "O 127 (In4) 2.97 -0.39 -0.08", "In 40 (5 O) 2.98 -0.22 0.08", "In 28 (6 O) 3.08 -0.37 -0.09", "O 94 (In3Zn) 3.18 0.10 -0.47", "O 163 (In4) 3.29 -0.61 -0.02", "Ga 55 (4 O) 3.30 -0.20 -0.08", "O 76 (In3Ga) 3.34 -0.07 0.04", "O 119 (In3Zn) 3.44 -0.13 -0.05", "O 134 (In2Ga2) 3.47 0.15 0.00", "In 41 (6 O) 3.68 -0.18 -0.03", "O 129 (In2Ga) 3.77 0.20 -0.12", "O 111 (In3Zn) 3.88 0.12 -0.31", "O 98 (InGa, was In2Ga) 3.92 -0.89 -0.45", "O 124 (In3Zn) 3.96 0.16 0.08"]}, "initial-state_shifts_in_r²SCAN_of_the_cell's_101_O_other_than_a_hydroxyl's": {"mean_change_from_the_perfect_film_of_the_12_within_4_Å_eV": -0.11, "greatest_eV": {"here": 0.77, "at_the_same_sites_in_the_perfect_film": 0.9}, "number_over_+0.8_eV": {"here": 0, "at_the_same_sites_in_the_perfect_film": 2}}, "rough_addition_to_the_shifts_beside_the_defect_if_it_were_alone,_with_no_background_or_free_carriers,_as_a_point_charge_in_the_film's_calculated_static_permittivity_eV": -0.18, "mean_seconds_for_one_hole_on_16_vCPUs,_with_the_last_two_starting_from_r²SCAN's_orbitals": {"the start in PBEsol": 339, "r²SCAN": 496, "LAK": 607, "HSE06": 2652}, "run_times": ["r²SCAN ground state, with core levels and field gradients, in VASP, 2 runs (174 to 175 atoms): 561 to 913 s each on 16 vCPUs (AMD EPYC).", "single points with a core hole in r²SCAN, then LAK, then HSE06, in VASP, 3 runs (175 atoms): 3,861 to 4,287 s each on 16 vCPUs (AMD EPYC, Intel Xeon).", "LAK ground state, with core levels and field gradients, in VASP (175 atoms): 712 s on 16 vCPUs (AMD EPYC).", "HSE06 ground state, with core levels and field gradients, in VASP (175 atoms): 2,956 s on 16 vCPUs (Intel Xeon)."]}